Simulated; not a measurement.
{"formula": "NiSO4·H2O", "space_group": "C2/c", "property": "relaxed structure and ground state", "method": {"name": "r²SCAN", "program": "VASP 6.6.1", "in_general": "The crystal is relaxed with density functional theory in VASP, a plane-wave PAW code, using r²SCAN, a meta-GGA functional, with spin. DFT starts from a learned potential's guess (PET-MAD or PET-OMat) where that lies near the starting structure, and from the starting structure too where the guess goes far. A few collinear magnetic orders are tried wherever a moment survives, and the relaxation keeps the starting symmetry unless such an order lowers it. All this is at 0 K, for perfectly ordered crystals, without zero-point energy, spin–orbit coupling, a Hubbard U or long-range dispersion forces. VASP gives the energies, forces and stresses, and our own optimiser moves the atoms and the cell, with the stress corrected for the finite cutoff."}, "structure": {"cell": {"a": 6.736, "b": 7.682, "c": 7.388, "beta": 116.92}, "sites": [["Ni", "4c", 0.25, 0.25, 0], ["H", "8f", 0.0878, 0.0462, 0.7037], ["S", "4e", 0, 0.411, 0.25], ["O", "4e", 0, 0.8783, 0.25], ["O", "8f", 0.0158, 0.3024, 0.0938], ["O", "8f", 0.2017, 0.4763, 0.8424]], "relaxed_in": "r²SCAN", "starting_structure": "a measured one from the Crystallography Open Database", "before_relaxation": {"space_group": "C2/c", "cell": {"a": 6.804, "b": 7.618, "c": 7.399, "beta": 117.01}, "sites": [["Ni", "4c", 0.25, 0.25, 0], ["H", "8f", 0.065, 0.055, 0.706], ["S", "4e", 0, 0.4076, 0.25], ["O", "4e", 0, 0.8806, 0.25], ["O", "8f", 0.0178, 0.2977, 0.0953], ["O", "8f", 0.1995, 0.4789, 0.8445]]}}, "values": {"volume_Å3_per_atom": 9.47, "density_g_per_cm3": 3.37, "formation_energy_eV_per_atom": -1.331, "cohesive_energy_eV_per_atom": 4.25, "band_gap_eV": 2.98, "least_direct_gap_eV": 2.98, "magnetic_order": "ferromagnetic", "net_spin_moment_μB_per_formula_unit": 2.0, "largest_atomic_spin_moment_μB": 1.7}, "measured": ["Measured at 113 K: a = 6.804 Å, b = 7.618 Å, c = 7.399 Å and β = 117.01° (Talla et al., American Mineralogist 105, 1472, 2020; COD 9017870). The relaxed volume is 0.2% smaller. In the measured cell, the relaxed fractional coordinates put every atom but H within 0.04 Å of its measured place, and every H within 0.18 Å. A measured place of H is often rough, above all where it was found with X-rays, which hardly see H and put it too near the atom that it is bonded to."], "notes_on_the_results": {"notes": ["Relaxed NiSO₄·H₂O: space group C2/c, 18 atoms in the primitive cell, 9.47 Å³ per atom, 3.37 g/cm³", "Neighbours: Ni has 6 O (4 at 2.03 and 2 at 2.10 Å) [NiO₆ octahedron, angles 86 to 94°]. H has 1 O at 0.99 Å, and faces 1 O at 1.69 Å (O–H···O 160°). S has 4 O (2 at 1.47 and 2 at 1.49 Å). O1 has 2 H at 0.99 Å (109° apart) and 2 Ni at 2.10 Å (Ni–O–Ni 124°). O2 has 1 S at 1.47 Å and 1 Ni at 2.03 Å (S–O–Ni 137°). O3 has 1 S at 1.49 Å and 1 Ni at 2.03 Å (S–O–Ni 129°). The shortest Ni–Ni distance is 3.70 Å.", "DFT ends in this structure both from the starting structure and from a learned potential's guess.", "Formation energy: −1.331 eV per atom, from ferromagnetic fcc Ni (space group Fm-3m), H₂ molecules, orthorhombic S₈ (space group Fddd) and O₂ molecules.", "Magnetism: undecided, since the lowest states are too close to rank with confidence. One has opposed spins and no net moment, and the results here are for another, which is ferromagnetic, with a net moment of 2.00 μB per formula unit (μ₀M = 0.274 T). The moments within atomic spheres, whose radii are about 0.4 of each atom's shortest bond and so grow with it, are Ni 1.70, O1 0.04, O2 0.04, O3 0.03 μB.", "No state is clearly lower than this one, of those found from 12 collinear starts. On the structure relaxed from parallel spins, rougher runs with fewer k-points give the states these energies in meV per Ni, by the share of Ni–Ni pairs that are opposed: half at 3.70 Å, half at 5.11 Å and none at 5.33 Å, −9.4; half at 3.70 Å, half at 5.11 Å and all at 5.33 Å, −8.9; all at 3.70 Å, half at 5.11 Å and half at 5.33 Å, −7.2; half at 3.70 Å, half at 5.11 Å and half at 5.33 Å, −7.1; parallel, 0. With each relaxed and with the full k-points, the best other state lies 4.1 meV per Ni lower. That is within these runs' error, and here parallel spins are shown. The gap depends on the order: in r²SCAN and on the same k-points, the other state, with opposed spins and no net moment, has a gap that is 0.20 eV wider. The list leaves out further states, from −6.8 up.", "Band gap (r²SCAN): 2.98 eV, direct, at the zone-boundary point k = (0.5, 0.5, −0.5). Both edges belong to the minority spin. Here k is in the reciprocal axes of the conventional cell."]}, "run_times": {"this_calculation": ["VASP, r²SCAN single point, 12 runs (light settings): from 3.0 min (18 atoms, 32 k-points) to 29 min (36 atoms, 16 k-points, spin-polarised) on 4 vCPUs (AMD EPYC), summing to 2.0 h.", "VASP, r²SCAN single point, 11 runs (spin-polarised): from 5.4 min (36 atoms, 24 k-points, light settings) to 2.8 h (72 atoms, 36 k-points) on 16 vCPUs, summing to 7.3 h.", "The learned potential PET-OMat, finite-difference Hessian to precondition DFT's relaxation, 4 runs: from 12 s (18 atoms) to 16 s (36 atoms) on 4 vCPUs, summing to 55 s.", "VASP, r²SCAN relaxation, 2 runs (18 atoms, spin-polarised): 7.2 min (32 k-points, 3 steps) and 18 min (3×3×3 k-mesh, 7 steps) on 16 vCPUs (AMD EPYC).", "VASP, r²SCAN relaxation, 2 runs (36 atoms, spin-polarised, 3 steps): 27 min (64 k-points) and 93 min (72 k-points) on 32 vCPUs (Intel Xeon).", "VASP, r²SCAN single point with band energies (18 atoms, 128 k-points, bands at 128 k-points, spin-polarised): 13 min on 16 vCPUs (Intel Xeon).", "Together these used 199 vCPU-hours."]}}